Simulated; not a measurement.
{"formula": "Nb2O5", "space_group": "C2", "property": "effective masses", "method": {"name": "r²SCAN without spin–orbit coupling or phonons, as the bare bands' conductivity masses, averaged over each edge's carriers at 300 K", "program": "The DFT code and BoltzTraP2 26.3.1", "known_error": "In our tests against HSE06 with spin–orbit coupling, r²SCAN's mean masses were 8% off for the electrons of 12 semiconductors and 13% off for the holes of nine, which were mostly too light."}, "notes": ["A carrier's mass is the harmonic mean over directions.", "The distance to the next band is the least at one k-point, among the states within 0.1 eV of the edge.", "Coordinates of k are in the reciprocal axes of the conventional cell.", "The remaining notes are on the crystal's structure and ground state.", "The gap in r²SCAN is typically 20 to 30% too narrow, by our tests."], "caution": "The crystal's structure or ground state is in some doubt; see the notes after the results.", "structure": {"cell": {"a": 6.09, "b": 5.152, "c": 5.763, "beta": 118.44}, "sites": [["Nb", "4c", 0.1907, 0, 0.7944], ["O", "2a", 0, 0.242, 0], ["O", "4c", 0.0766, 0.6739, 0.853], ["O", "4c", 0.1758, 0.0225, 0.4634]], "relaxed_in": "r²SCAN", "starting_structure": "a calculated one from the Materials Project"}, "values": {"electron_mass_mₑ": 1.2, "electron_masses_by_direction_mₑ": {"at 14° from the normal to the ab plane": 0.84, "along b": 1.2, "at 14° from a": 2.3}, "electron_density_of_states_mass_mₑ": 2.0, "effective_density_of_conduction_states_at_300_K_per_cm3": 7.3e+19, "conduction_bottom_at": "zone-boundary point k = (0.5, 0.5, 0)", "distance_to_the_next_conduction_band_eV": 0.89, "hole_mass_mₑ": 1.2, "hole_masses_by_direction_mₑ": {"at 6° from the normal to the bc plane": 0.52, "at 6° from c": 2.3, "along b": 4.4}, "hole_density_of_states_mass_mₑ": 1.7, "effective_density_of_valence_states_at_300_K_per_cm3": 5.6e+19, "valence_top_at": "Γ", "distance_to_the_next_valence_band_eV": 0.94}, "measured": ["Measured on Nb2O5 (phase not stated): electron mass 3 m_e (density-of-states).", "Measured on Nb2O5 (α): electron mass 4 m_e (oxygen-deficient, n-type, Seebeck effect)."], "ground_state": {"method": "r²SCAN", "program": "dft", "energy_above_hull_meV_per_atom": 354, "magnetic_order": "none"}, "notes_on_the_results": {"notes": ["The remaining notes are on the crystal's structure and ground state.", "The crystal lies 354 meV per atom above another structure of this formula, a measured one (COD 1528678) in space group C2/c."]}, "run_times": {"this_property": ["r²SCAN single point with band energies, 5 runs (7 atoms, 120 k-points): from 21 s (bands at 189 k-points) to 37 s (bands at 320 k-points) on 4 vCPUs, summing to 2.2 min.", "BoltzTraP2, band interpolation and Boltzmann transport (7 atoms, 3 bands, 714 irreducible k-points): 13 s on 4 vCPUs (AMD EPYC).", "Together these used 9.8 vCPU-minutes."]}}